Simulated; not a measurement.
{"formula": "Ge3SbSe6", "space_group": "P2_1/m", "property": "plasma frequency and Fermi velocity", "method": {"name": "r²SCAN+rVV10", "program": "The DFT code and BoltzTraP2 26.3.1", "known_error": "In our tests on 28 metals, its plasma frequencies missed the measured ones by 13% in the median and were mostly too high, most of all in the magnets Fe and FeSn, at 1.7 and 2.6 times the measured."}, "notes": ["BoltzTraP2 interpolated the bands from 865 irreducible k-points. The sums over the Fermi surface are at 300 K, without spin–orbit coupling. The plasma frequency is Drude's, unscreened. All electrons are taken to have one mean free path λ, which isn't calculated. Correlations that make electrons heavier are left out."], "values": {"plasma_frequency_eV": 1.32, "rms_fermi_velocity_1e5_m_per_s": 2.92, "resistivity_times_mean_free_path_1e-16_ohm_m2": 92.0, "lowest_plasma_frequency_eV": 0.35, "highest_plasma_frequency_eV": 2.11, "resistivity_times_mean_free_path_along_best_axis_1e-16_ohm_m2": 36.1, "resistivity_times_mean_free_path_along_worst_axis_1e-16_ohm_m2": 943}, "structure": {"cell": {"a": 11.3, "b": 3.665, "c": 12.692, "beta": 106.16}, "sites": [["Ge", "2e", 0.068, 0.25, 0.3678], ["Ge", "2e", 0.4198, 0.25, 0.8839], ["Ge", "2e", 0.6432, 0.25, 0.5455], ["Sb", "2e", 0.8445, 0.25, 0.0407], ["Se", "2e", 0.2713, 0.25, 0.3121], ["Se", "2e", 0.3969, 0.25, 0.0735], ["Se", "2e", 0.4426, 0.25, 0.5996], ["Se", "2e", 0.7418, 0.25, 0.2067], ["Se", "2e", 0.8466, 0.25, 0.4928], ["Se", "2e", 0.9948, 0.25, 0.8601]], "relaxed_in": "r²SCAN+rVV10", "starting_structure": "a calculated one from the Alexandria database"}, "ground_state": {"method": "r²SCAN+rVV10", "program": "dft", "energy_above_hull_meV_per_atom": 107, "magnetic_order": "none"}, "notes_on_the_results": {"notes": ["The plasma frequency is 2.11 eV along b, 0.82 at 9° from the normal to the bc plane and 0.35 at 9° from c, with a root mean square of 1.32. On their own k-mesh, these sums have 0.20 states per eV and atom at the Fermi level.", "The resistivity times λ is 36.1 × 10⁻¹⁶ Ω m² along b, 261 at 11° from the normal to the bc plane and 943 at 11° from c, with a harmonic mean of 92.0."]}, "run_times": {"this_property": ["r²SCAN+rVV10 single point with band energies, 7 runs (20 atoms, 84 k-points): from 24 s (bands at 50 k-points) to 2.2 min (bands at 865 k-points) on 16 vCPUs (AMD EPYC), summing to 7.5 min.", "BoltzTraP2, band interpolation and Boltzmann transport, 4 runs (20 atoms, 6 bands): from 2 s (121 irreducible k-points) to 4 s (865 irreducible k-points) on 4 vCPUs (Intel Xeon), summing to 11 s.", "Together these used 2.0 vCPU-hours."]}}